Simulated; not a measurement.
{"formula": "PbTiO3", "space_group": "C2/c", "property": "point defect", "of": {"defect": "O vacancy", "site": ["O", "8f", 0.102, 0.323, 0.4198]}, "method": {"name": "r²SCAN supercell at one k-point, searched from several starting structures in PBEsol, corrected for its size, and set against HSE06's band edges", "program": "VASP 6.6.1, with our DFT code for the band edges and the permittivity, and pydefect 0.10.1 for the correction", "known_error": "Seven anion vacancies' levels were 0.6 eV from measured ones on average; formation energies were 0.5 eV off for Schottky and Frenkel pairs, nearly all in halides, and a like calculation of neutral oxygen vacancies was 0.8 eV off."}, "notes": ["In such a compound of Pb and Ti, HSE06's gap may be too wide as well as too narrow, and the levels' depths err with it. The edges' error also passes into the formation energies of charged states, and of those with a shallow or localised carrier.", "The remaining notes are on the crystal's structure and ground state.", "In a wide-gap oxide of Ti, V, Nb, Ta, Mo or W, the gap in r²SCAN is typically 0 to 15% below the measured edge of absorption, by our tests."], "caution": "Some of these results are doubtful; see the notes after them.", "values": {"host_band_gap_eV": 3.85, "stable_charges": [2, 0], "further_charges_may_be_stable": true, "transition_levels": [{"charges": "+2/0", "above_valence_band_eV": 2.98, "below_conduction_band_eV": 0.88}], "formation_energy_with_fermi_level_at_valence_band_top_eV": {"+2": -3.43, "+1": -0.36, "0": 2.52}, "formation_energy_with_fermi_level_in_mid_gap_eV": 0.42, "growth_for_these_energies": {"favours_the_defect": "most", "chemical_potentials_from_elements_at_0_K_eV": {"O": -2.5}, "in_equilibrium_with": ["the phases into which the crystal would decompose, in its place", "elemental Pb", "solid PbO from the Materials Project"]}, "opposite_growth": {"chemical_potentials_from_elements_at_0_K_eV": {"O": -1.1}, "in_equilibrium_with": ["the phases into which the crystal would decompose, in its place", "O₂ gas at 1000 K and 1 bar"], "adds_to_formation_energy_eV": 1.4}, "capture_of_a_carrier": {"charge_before": 0, "captures": "hole", "zero_phonon_line_eV": 2.88, "relaxation_energy_eV": 0.78, "mean_phonon_energy_meV": 42, "huang_rhys_factor": 18.4, "classical_barrier_to_nonradiative_capture_eV": 1.43, "emission_peak_if_radiative_eV": 2.11, "emission_width_at_300_K_eV": 0.52}}, "structure": {"cell": {"a": 10.282, "b": 11.968, "c": 5.163, "beta": 88.39}, "sites": [["Pb", "8f", 0.1973, 0.1523, 0.2499], ["Ti", "4e", 0, 0.4304, 0.25], ["Ti", "4e", 0, 0.6977, 0.25], ["O", "8f", 0.0962, 0.4388, 0.9158], ["O", "8f", 0.102, 0.323, 0.4198], ["O", "8f", 0.1381, 0.2159, 0.8516]], "relaxed_in": "r²SCAN", "starting_structure": "a calculated one from the Alexandria database"}, "ground_state": {"method": "r²SCAN", "program": "our DFT code", "energy_above_hull_meV_per_atom": 44, "magnetic_order": "none"}, "notes_on_the_results": {"notes": ["Charges from +2 to 0 were calculated, in a supercell of 60 atoms whose images lie 9.5 Å apart. There, at one mean-value k-point, away from Γ, VASP relaxed eight defect structures with PBEsol, and then, with r²SCAN, the best at each charge that the defect held. A relaxation stops, often at its first step in the second functional, once it is predicted to gain under 4 meV more in the first or 8 meV in the second, and that gain is counted. One that runs out of steps may have up to 50 meV left. The size correction (after Kumagai and Oba) uses a static permittivity of 22 to 56 by axis. Of three sites it is on the one that is lowest at a charge of +2, by 0.02 and 0.14 eV in PBEsol. Its other charges were started only there, and on another site its levels may differ.", "Aligned by the mean electrostatic potential, HSE06's valence-band top lies 0.45 eV below r²SCAN's, and its conduction-band bottom 0.42 eV above r²SCAN's, whose gap is 2.99 eV with the supercell's settings. These values leave out spin–orbit coupling, which narrows the ground state's gap by 0.09 eV. Unless it is said below, a deep level stays put while those edges move, so its depth changes by that edge's shift.", "The level (+2/0) takes more than one electron at once, but there the charge +1 lies 0.10 eV higher, so near that a negative U isn't shown.", "At a charge of +2, its 2 nearest Ti (at first 1.89 to 1.99 Å away) move about 0.25 Å outwards. At a charge of 0, its 2 nearest Ti (at first 1.89 to 1.99 Å away) move about 0.15 Å outwards.", "These energies put the crystal 17 meV per atom above its competing phases of other formulas, which is within the functional's error, so it is taken as level with them, which narrows the chemical potentials' range or fixes them.", "At a charge of 0 the defect can capture a hole from the valence-band top, which frees 2.88 eV. The atoms then move, by 5.5 amu^½ Å in mass-weighted distance, and give 0.78 eV to phonons, so the emission peaks at 2.11 eV. Of that relaxation, 0.31 eV is the correction for the cell's size, mostly for the ions' polarisation beyond it. The motion and its forces are only those within the cell. By the forces that set off that motion, the phonons' mean energy is 42 meV, and so the Huang–Rhys factor is 18. That makes the band 0.43 eV wide at half its height in the cold, and 0.52 eV at 300 K. The two states' parabolas cross 1.4 eV up, which is the classical barrier to capture without light. Any error in HSE06's gap passes into these energies. This capture is at the level (+1/0), 2.88 eV above the valence-band top and 0.97 eV below the conduction-band bottom. That isn't among the levels above, since the state at a charge of +1 misses being stable by 0.10 eV where it comes nearest. In that state, with one unpaired electron and 50% of the atoms' spin on two Ti and one Pb, its 2 nearest Ti (at first 1.89 to 1.99 Å away) move about 0.2 Å outwards. Stiff modes rule the phonons' mean energy, so the Huang–Rhys factor is a lower bound. The hole is taken from its band's edge, though by this method it first traps itself in this crystal, by 0.37 eV, which would lower the zero-phonon line by as much. In our tests in GaN, this method's emission peaks were 0.15 to 0.9 eV too low.", "No run was made at a negative charge, since the search stops where PBEsol shows no level of the defect's own for more electrons, so such a state isn't ruled out.", "O₂ is taken as no richer than at 1000 K and 1 bar, and all else is at 0 K. With the Fermi level less than 1.72 eV above the valence-band top its energy is below zero, so it would form until it had pushed the Fermi level back.", "The remaining notes are on the crystal's structure and ground state.", "The crystal's relaxation moved far from the starting structure.", "The crystal lies 44 meV per atom above another structure of this formula, a measured one (COD 2107521) in space group P4mm."]}, "run_times": {"this_property": ["Our DFT code, r²SCAN single point (20 atoms, 30 k-points): 6 s on 4 vCPUs (AMD EPYC).", "Our DFT code, HSE06 single point with band energies (20 atoms, 16 k-points, bands at 3 k-points): 80 s on 16 vCPUs (Intel Xeon).", "Our DFT code, r²SCAN single point with band energies (20 atoms, 54 k-points, bands at 4 k-points): 16 s on 4 vCPUs (Intel Xeon).", "Our DFT code, r²SCAN DFPT Γ-point phonons, permittivity and Born charges with their ground state (20 atoms, 30 k-points, further k-points of its own for the field's response): 29 s on 16 vCPUs (AMD EPYC).", "pydefect, finite-size charge corrections, 13 runs: 2 to 5 s each on 4 vCPUs (Intel Xeon), summing to 30 s.", "Its runs, timed or not, include those on the perfect crystal, and any on an element, but not those behind its hull of competing phases."]}}